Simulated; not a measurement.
{"formula": "K2Fe(SO4)2·6H2O", "space_group": "P2_1/c", "property": "electric field gradients and quadrupole couplings", "method": {"name": "r²SCAN+U (U = 2.5 eV on Fe)", "program": "dft", "known_error": "In our tests on 74 crystals, none a known magnet or with a U, 83 quadrupole couplings lay typically 10% from the measured ones, but small ones can be far off, and in four salts with nearly degenerate d orbitals Fe's Mössbauer splittings were mostly 1.6 to 3 times too large."}, "notes": ["The gradients are for atoms at rest. Vzz is the tensor's principal value of largest size. A coupling is the size of eQVzz/h, for the isotope's tabulated quadrupole moment Q (Stone, IAEA, INDC(NDS)-0833, 2021). A site's number counts its element's sites in the structure's order.", "The gradients are those of the magnetic state, whose order, uneven filling of the orbitals or slight distortion can give a site a gradient or an asymmetry that the structure's symmetry forbids. Where it makes a site's atoms differ, the largest is given. An NQR line leaves out the hyperfine field of that order, which would split it.", "Our tests had no ²H. Where water or a CH₃, NH₃ or NH₄ group turns, a measured coupling is an average, and can be far smaller.", "The remaining notes are on the crystal's structure and ground state.", "In our tests on oxides, the gap in r²SCAN with a U missed measured ones by 0.5 eV on average, and was about as often too wide as too narrow.", "r²SCAN+U can choose the wrong magnetic order, or give one to a crystal that really has none."], "caution": "Some of these results are doubtful; see the notes after them.", "structure": {"cell": {"a": 6.19, "b": 12.146, "c": 8.995, "beta": 103.9}, "sites": [["K", "4e", 0.3427, 0.1579, 0.634], ["Fe", "2a", 0, 0, 0], ["H", "4e", -0.0054, 0.194, 0.8528], ["H", "4e", 0.0779, 0.6035, 0.774], ["H", "4e", 0.099, 0.1245, 0.2579], ["H", "4e", 0.3263, 0.0894, 0.2234], ["H", "4e", 0.3325, 0.6472, 0.5267], ["H", "4e", 0.3375, 0.5629, 0.3939], ["S", "4e", 0.2767, 0.6331, 0.0868], ["O", "4e", 0.0283, 0.119, 0.8246], ["O", "4e", 0.0531, 0.6691, 0.1018], ["O", "4e", 0.1761, 0.1162, 0.1755], ["O", "4e", 0.2582, 0.5736, 0.9413], ["O", "4e", 0.2986, 0.5704, 0.4932], ["O", "4e", 0.38, 0.5587, 0.2157], ["O", "4e", 0.4238, 0.7306, 0.093]], "relaxed_in": "r²SCAN+U (U = 2.5 eV on Fe)", "starting_structure": "a measured one from the Crystallography Open Database"}, "values": {"sites": {"K": {"Vzz_1e21_V_per_m2": -0.79, "asymmetry": 0.86, "Vzz_axis": "towards a neighbouring O", "isotope": "39K", "quadrupole_coupling_size_MHz": 1.15, "highest_NQR_line_MHz": 0.642}, "Fe": {"Vzz_1e21_V_per_m2": 16.7, "asymmetry": 0.22}, "H1": {"Vzz_1e21_V_per_m2": 3.34, "asymmetry": 0.1, "isotope": "2H", "quadrupole_coupling_size_MHz": 0.231, "highest_NQR_line_MHz": 0.179}, "H2": {"Vzz_1e21_V_per_m2": 3.1, "asymmetry": 0.11, "isotope": "2H", "quadrupole_coupling_size_MHz": 0.214, "highest_NQR_line_MHz": 0.166}, "H3": {"Vzz_1e21_V_per_m2": 3.53, "asymmetry": 0.11, "isotope": "2H", "quadrupole_coupling_size_MHz": 0.244, "highest_NQR_line_MHz": 0.189}, "H4": {"Vzz_1e21_V_per_m2": 3.4, "asymmetry": 0.11, "isotope": "2H", "quadrupole_coupling_size_MHz": 0.235, "highest_NQR_line_MHz": 0.183}, "H5": {"Vzz_1e21_V_per_m2": 3.09, "asymmetry": 0.13, "isotope": "2H", "quadrupole_coupling_size_MHz": 0.213, "highest_NQR_line_MHz": 0.167}, "H6": {"Vzz_1e21_V_per_m2": 3.23, "asymmetry": 0.13, "isotope": "2H", "quadrupole_coupling_size_MHz": 0.223, "highest_NQR_line_MHz": 0.175}, "S": {"Vzz_1e21_V_per_m2": -0.78, "asymmetry": 0.28, "isotope": "33S", "quadrupole_coupling_size_MHz": 1.32, "highest_NQR_line_MHz": 0.667}, "O1": {"Vzz_1e21_V_per_m2": -11.9, "asymmetry": 0.84, "isotope": "17O", "quadrupole_coupling_size_MHz": 7.38, "highest_NQR_line_MHz": 2.0}, "O2": {"Vzz_1e21_V_per_m2": 13.7, "asymmetry": 0.07, "isotope": "17O", "quadrupole_coupling_size_MHz": 8.45, "highest_NQR_line_MHz": 2.53}, "O3": {"Vzz_1e21_V_per_m2": -12.7, "asymmetry": 0.85, "isotope": "17O", "quadrupole_coupling_size_MHz": 7.85, "highest_NQR_line_MHz": 2.13}, "O4": {"Vzz_1e21_V_per_m2": 13.4, "asymmetry": 0.07, "isotope": "17O", "quadrupole_coupling_size_MHz": 8.27, "highest_NQR_line_MHz": 2.48}, "O5": {"Vzz_1e21_V_per_m2": -12.7, "asymmetry": 0.69, "isotope": "17O", "quadrupole_coupling_size_MHz": 7.86, "highest_NQR_line_MHz": 2.19}, "O6": {"Vzz_1e21_V_per_m2": 13.5, "asymmetry": 0.07, "isotope": "17O", "quadrupole_coupling_size_MHz": 8.38, "highest_NQR_line_MHz": 2.51}, "O7": {"Vzz_1e21_V_per_m2": 13.4, "asymmetry": 0.08, "isotope": "17O", "quadrupole_coupling_size_MHz": 8.32, "highest_NQR_line_MHz": 2.49}}}, "ground_state": {"method": "r²SCAN+U", "program": "dft", "energy_above_hull_meV_per_atom": 0, "magnetic_order": "ferromagnetic", "kind_of_order_is_decided_in_this_method": false}, "notes_on_the_results": {"notes": ["Where the asymmetry is near 1, Vzz's sign and axis say little.", "The remaining notes are on the crystal's structure and ground state.", "The magnetic order is undecided, since the lowest states are too close to rank with confidence.", "The electrons with a U may settle in several states, and this is the lowest that a search found in this cell."]}, "run_times": {"this_property": ["r²SCAN+U single point with electric field gradients (62 atoms, 63 k-points, spin-polarised): 78 s on 16 vCPUs (AMD EPYC)."]}}